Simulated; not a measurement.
{"formula": "Ag3FeBr6", "space_group": "P2_1", "property": "orbital make-up of the electronic states", "method": {"name": "r²SCAN+U+rVV10 (U = 2.5 eV on Fe), with Löwdin's projections of the states", "program": "our DFT code", "known_error": "In our tests on eleven compounds of Cr to Ni, VASP's U, which acts on other orbitals than our DFT code's, gave the d states 1 to 9 points more of the valence edge, in one made the lowest empty state another band's, and moved the d states' centre up by up to 0.4 eV and the anion's p down by up to 0.6 in the five where those were compared, while another choice of orbitals often changes a share by 10 to 60% of itself."}, "notes": ["Our DFT code projects the states on free atoms' orbitals, made orthogonal by Löwdin's method, and our own script averages over energy, so counts and shares are approximate.", "A shell's centre is the mean energy of the middle 80% of its filled states, over all its element's atoms, and its marks are the means around their 10% and 90% points. Its count includes its share of the bonds, so a formally empty shell has one too.", "Energies are from the valence-band top, and states are counted down to −12 eV, or −17 for Br 4p. A shell may have gaps between its marks, so its centre is a mean and needn't be a level. Weight in a distant band can pull a mark far out, and the centre too.", "The U lowers the filled states of the shell that it acts on and raises the empty ones, so these figures depend on its size.", "The shares of the highest filled and the lowest empty state are means over any states that are degenerate with them. Those within 0.3 eV can differ, since a flatter band nearby can outweigh that state.", "The rest of the states lies in shells that aren't named, such as most elements' outer s, or in no orbital, as between the atoms. Most metals' empty p shells aren't projected on, so their neighbours' counts and shares take in part of that weight.", "These states are calculated without spin–orbit coupling, which would split Br 4p.", "The remaining notes are on the crystal's structure and ground state.", "In our tests on five chlorides and bromides, the gap in r²SCAN with a U was up to 1.5 eV too narrow.", "r²SCAN+U+rVV10 can choose the wrong magnetic order, or give one to a crystal that really has none."], "caution": "The crystal's structure or ground state is in some doubt; see the notes after the results.", "structure": {"cell": {"a": 9.317, "b": 5.643, "c": 10.947, "beta": 107.5}, "sites": [["Ag", "2a", 0.1377, 0.2007, 0.5373], ["Ag", "2a", 0.1501, 0.6883, 0.8002], ["Ag", "2a", 0.3796, 1, 0.7519], ["Fe", "2a", 0.319, 0.945, 0.2061], ["Br", "2a", 0.1425, 0.1986, 0.795], ["Br", "2a", 0.1661, 0.6883, 0.0537], ["Br", "2a", 0.178, 0.6956, 0.5536], ["Br", "2a", 0.1788, 0.2126, 0.2921], ["Br", "2a", 0.4733, 0.7291, 0.383], ["Br", "2a", 0.4739, 1.1467, 0.102]], "relaxed_in": "r²SCAN+U+rVV10 (U = 2.5 eV on Fe)", "starting_structure": "a calculated one from the Alexandria database"}, "values": {"filled_shells": {"Ag 4d": {"electrons_per_atom": 9.9, "centre_eV": -2.78, "lower_mark_eV": -4.2, "upper_mark_eV": -1.2}, "Fe 3d": {"electrons_per_atom": 6.0, "centre_eV": -6.51, "lower_mark_eV": -7.2, "upper_mark_eV": -2.4}, "Br 4p": {"electrons_per_atom": 5.5, "centre_eV": -2.81, "lower_mark_eV": -4.6, "upper_mark_eV": -0.9}}, "shares_within_0.3_eV_of_the_valence_band_top_percent": {"Br 4p": 60, "Ag 4d": 35, "Fe 3d": 3, "the rest": 2}, "shares_within_0.3_eV_of_the_conduction_band_bottom_percent": {"Fe 3d": 74, "Br 4p": 20, "Ag 4d": 2, "the rest": 4}, "shares_of_the_highest_filled_state_percent": {"Br 4p": 63, "Ag 4d": 34, "Fe 3d": 1, "the rest": 2}, "shares_of_the_lowest_empty_state_percent": {"Fe 3d": 72, "Br 4p": 18, "Ag 4d": 1, "the rest": 9}}, "ground_state": {"method": "r²SCAN+U+rVV10", "program": "our DFT code", "energy_above_hull_meV_per_atom": 50, "magnetic_order": "antiferromagnetic"}, "notes_on_the_results": {"notes": ["The remaining notes are on the crystal's structure and ground state.", "The crystal's relaxation moved far from the starting structure."]}, "run_times": {"this_property": ["Our DFT code, r²SCAN+U+rVV10 single point with density of states (20 atoms, 60 k-points, 420-point k-mesh for the density of states, spin-polarised): 11 min on 16 vCPUs (Intel Xeon)."]}}